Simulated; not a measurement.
{"material": "amorphous SiO₂/largely crystalline HfO₂ with an oxide layer of 50% Ge and 50% Sr, at 3.6×10¹⁴ cations/cm²", "family": "thinner and thicker dipole layers between amorphous silica and largely crystalline hafnia", "design": {"dopant": "Sr", "codopant": "Ge", "share": 50, "cations": 4}, "added_cations_1e14_per_cm2": {"Ge": 1.81, "Sr": 1.81}, "method": "Learned potentials made this structure. NEP89 quenched the two films, and PET-MAD relaxed them, and then, with every mass set to 25 u, melted the middle of the stack at 5000 K, held it at 3200 K for 4.5 ps, cooled it to 1400 K in 9 ps and then to 100 K, and relaxed it. r²SCAN at 500 eV (PAW, Γ point, dipole correction) then relaxed it for up to 12 steps, towards 0.12 eV/Å. Atoms tagged 0 stayed where the potentials put them, and those tagged 2 moved as one body. The undoped stacks' and crystalline oxides' values were calculated beforehand in the DFT code, with the same PAW files. A threshold shift is the vacuum step of a blank, which is the same stack with a layer of HfO₂, less this stack's. The blank's layer has as many cations as this one. What HSE06 adds to the blank is taken from a blank with eight. No cell was tested for whether bonds still join the silica to the hafnia.", "check_against_measurements": "At this dose the method failed its check. With La, Al and Y, mean shifts from the blank were 0.165 V off, where predicting no shift gives 0.166, though the three came out in the measured order. From the stack with no layer, which wasn't the check's zero, they were 0.05 V off. The measured values were interpolated or scaled from other doses, and the other elements and quantities are unchecked at this one. No measured shift was compared for Ge. Measured with Sr alone, in other stacks: the most negative of five caps of unknown dose (Kirsch et al., Applied Physics Letters, 2008), whose shifts were 0.25 to 0.6 V in size (Sivasubramani et al., VLSI Symposium 2007).", "limits": "There is no silicon channel, gate metal or fixed charge, and the layer was put at the interface by hand. The potentials have no explicit long-range electrostatics. PET-MAD's energies favour large dipoles more than r²SCAN's do, so it probably exaggerates differences between layers. The slab's free faces can set its gap. The melt's height is fixed by an assumed volume for each oxide, which the added thickness mostly repeats.", "note": "This is one small glass. Its step scatters from glass to glass by 0.6 to 1.2 V, depending on the layer, so only the mean of many is a prediction. A state's shares are as the DFT code divides it among the atoms, and another division would give other shares.", "zero_of_the_shifts": "The blank only adds HfO₂ to HfO₂, which should shift nothing, yet its vacuum step lies 0.21 ± 0.05 V from that of the stack with no layer, for an unknown cause. So the zero of these shifts is unsure by about that much, and those from the blank were mostly more negative than the measured ones.", "threshold_shift_of_all_cells_V": {"mean": -0.44, "standard_error": 0.072, "cells": 128, "mean_from_the_stack_with_no_layer": -0.226}, "r2SCAN": {"vacuum_step_hafnia_less_silica_eV": -1.597, "slab_gap_eV": 4.167, "highest_filled_state_shares": {"O": 0.94, "Si": 0.04, "Hf": 0.0, "Ge": 0.0, "Sr": 0.01}, "lowest_empty_state_shares": {"O": 0.4, "Si": 0.0, "Hf": 0.6, "Ge": 0.0, "Sr": 0.0}, "threshold_shift_V": -0.041, "largest_force_left_eV_per_angstrom": 0.068, "dopants": {"Ge": {"effective_coordination_number": 3.98, "oxygen_bond_angstrom": 1.736, "share_of_its_oxygens_on_Si": 0.29, "share_of_its_oxygens_on_Hf": 0.57}, "Sr": {"effective_coordination_number": 4.26, "oxygen_bond_angstrom": 2.546, "share_of_its_oxygens_on_Si": 0.78, "share_of_its_oxygens_on_Hf": 0.44}}, "Si_O_Si_bridges": 44, "oxygens_on_one_Si": 8, "O_O_bonds": 0}, "HSE06_on_that_structure": {"vacuum_step_hafnia_less_silica_eV": -1.703, "slab_gap_eV": 5.234}, "structure_from_the_learned_potentials": {"cell_angstrom": [10.5, 10.5, 28.0], "elements": "O O Si O Si O Si O O O O Si O Si O O Si O O O O O O Si O O O O Si O O O Si Si Si O O Si O O Si O Si O O Si Si O O Si O Si Si O Si Si O O O O O O O O O O O Si O O Si Si O O Hf Hf O O O Hf Hf O O O O Hf Hf O Hf O Hf Hf O O O O O O O Hf Hf O O O O O O O O O Hf Hf O O O Hf Hf O O Hf O Hf O O O O Hf O Hf Hf O Hf Hf O O O O O Hf O Hf O O O O Ge Sr O O Ge Sr O O O", "tags": "0000110011101101010100000011000010000101101100111010111101000110010010101112212211121221222121112122111121111221121212222122211122211222121212211111111111", "positions_angstrom": [[2.664, 7.051, 7.521], [5.564, 3.476, 7.992], [6.219, 0.589, 7.022], [2.446, 10.055, 8.932], [5.409, 3.293, 13.957], [8.194, 9.276, 11.146], [6.163, 3.412, 6.491], [1.375, 8.033, 5.488], [9.805, 0.176, 12.718], [7.082, 6.778, 10.086], [0.025, 7.449, 12.169], [8.824, 4.387, 7.31], [5.683, 5.436, 11.484], [5.923, 3.845, 11.138], [7.292, 1.156, 8.134], [1.057, 5.401, 10.746], [5.41, 6.345, 5.998], [4.282, 7.013, 9.879], [6.736, 7.254, 5.689], [0.109, 9.985, 10.186], [0.376, 8.959, 7.739], [8.032, 5.595, 7.989], [9.531, 3.603, 8.55], [0.558, 3.048, 8.572], [3.46, 4.846, 8.57], [6.916, 9.828, 6.287], [7.007, 3.051, 10.188], [8.73, 1.23, 10.501], [0.179, 8.973, 6.141], [4.008, 6.889, 5.304], [3.392, 2.081, 8.592], [5.607, 4.732, 5.674], [0.924, 3.93, 11.358], [7.649, 8.38, 6.48], [3.836, 6.4, 8.448], [9.908, 4.815, 6.169], [5.872, 1.86, 6.025], [9.419, 10.389, 11.182], [5.21, 6.528, 7.597], [1.48, 7.826, 9.925], [0.859, 3.958, 13.718], [7.77, 8.082, 8.09], [5.651, 6.909, 10.754], [9.651, 6.825, 9.666], [9.162, 8.438, 5.842], [3.307, 0.58, 7.97], [8.214, 6.839, 8.991], [4.227, 9.716, 14.027], [1.962, 3.49, 12.552], [0.934, 4.253, 6.063], [6.341, 3.269, 12.608], [4.21, 3.451, 8.856], [7.307, 1.484, 9.749], [6.244, 0.371, 10.369], [1.096, 9.203, 9.174], [6.654, 9.695, 11.439], [0.987, 2.714, 5.442], [4.527, 3.402, 10.452], [1.383, 4.032, 7.593], [1.86, 5.415, 5.43], [4.829, 0.07, 7.718], [0.983, 2.9, 10.119], [10.154, 3.908, 12.501], [2.594, 0.757, 6.515], [7.766, 3.491, 6.51], [0.37, 3.034, 14.926], [0.278, 0.039, 5.634], [2.464, 6.873, 5.901], [5.721, 8.354, 11.538], [0.528, 1.597, 7.823], [0.393, 6.908, 10.742], [1.073, 1.298, 6.294], [4.363, 4.49, 14.009], [4.737, 5.368, 16.87], [9.093, 5.366, 18.536], [2.467, 8.702, 22.275], [0.997, 8.706, 20.882], [1.387, 5.387, 14.234], [8.968, 8.714, 20.675], [2.469, 1.701, 22.275], [8.818, 8.641, 18.455], [2.266, 10.232, 18.562], [7.725, 6.938, 18.871], [1.322, 10.454, 22.696], [9.929, 1.561, 16.942], [2.468, 5.199, 22.273], [10.385, 3.452, 21.16], [2.136, 3.422, 18.834], [7.722, 5.204, 22.259], [3.766, 6.951, 22.645], [5.131, 6.953, 21.17], [3.33, 1.67, 18.512], [3.765, 10.452, 22.65], [9.87, 3.385, 18.948], [1.97, 1.654, 16.999], [6.66, 0.003, 12.863], [8.968, 1.703, 20.677], [7.655, 10.333, 18.723], [1.0, 5.201, 20.877], [5.129, 10.453, 21.172], [3.274, 5.086, 18.507], [9.857, 9.039, 16.774], [4.829, 10.434, 19.047], [4.952, 7.064, 19.03], [3.714, 8.707, 20.689], [6.461, 3.366, 15.176], [10.159, 7.031, 19.045], [4.774, 3.535, 18.927], [4.716, 1.679, 17.058], [6.244, 8.704, 20.876], [5.132, 3.452, 21.169], [0.706, 3.344, 17.073], [2.483, 6.939, 18.33], [6.246, 1.701, 20.883], [4.351, 9.11, 16.857], [10.387, 6.953, 21.158], [3.432, 8.612, 18.674], [9.019, 6.956, 22.628], [6.575, 10.451, 22.694], [7.721, 8.704, 22.261], [8.972, 5.205, 20.674], [6.246, 6.752, 17.59], [1.321, 3.453, 22.696], [9.017, 10.456, 22.638], [3.718, 1.7, 20.689], [1.759, 9.608, 15.572], [0.763, 10.478, 17.183], [6.956, 8.537, 17.077], [7.723, 1.702, 22.265], [10.383, 10.456, 21.162], [3.766, 3.448, 22.645], [6.118, 0.018, 17.405], [8.84, 1.534, 18.627], [6.246, 5.204, 20.875], [6.576, 3.456, 22.69], [1.324, 6.95, 22.691], [6.604, 0.364, 15.462], [9.016, 3.454, 22.631], [3.149, 5.491, 15.147], [3.718, 5.199, 20.689], [5.899, 3.438, 17.13], [1.0, 1.704, 20.88], [6.577, 6.955, 22.689], [10.167, 10.423, 19.016], [10.112, 5.0, 16.931], [5.511, 0.366, 14.129], [8.687, 2.091, 13.746], [7.265, 4.913, 17.565], [3.34, 7.383, 14.952], [3.383, 9.041, 15.371], [10.412, 8.661, 14.076], [4.647, 1.864, 13.933], [2.364, 4.531, 16.679], [7.16, 2.036, 17.725]]}, "structure_after_r2SCAN": {"cell_angstrom": [10.5, 10.5, 28.0], "elements": "O O Si O Si O Si O O O O Si O Si O O Si O O O O O O Si O O O O Si O O O Si Si Si O O Si O O Si O Si O O Si Si O O Si O Si Si O Si Si O O O O O O O O O O O Si O O Si Si O O Hf Hf O O O Hf Hf O O O O Hf Hf O Hf O Hf Hf O O O O O O O Hf Hf O O O O O O O O O Hf Hf O O O Hf Hf O O Hf O Hf O O O O Hf O Hf Hf O Hf Hf O O O O O Hf O Hf O O O O Ge Sr O O Ge Sr O O O", "tags": "0000110011101101010100000011000010000101101100111010111101000110010010101112212211121221222121112122111121111221121212222122211122211222121212211111111111", "positions_angstrom": [[2.664, 7.051, 7.521], [5.564, 3.476, 7.992], [6.219, 0.589, 7.022], [2.446, 10.055, 8.932], [5.273, 3.09, 13.954], [8.162, 9.233, 11.134], [6.163, 3.412, 6.491], [1.375, 8.033, 5.488], [9.743, 0.102, 12.726], [7.047, 6.746, 10.068], [-0.017, 7.436, 12.159], [8.824, 4.387, 7.31], [5.7, 5.396, 11.518], [5.889, 3.801, 11.164], [7.292, 1.156, 8.134], [1.026, 5.378, 10.798], [5.41, 6.345, 5.998], [4.271, 6.976, 9.896], [6.736, 7.254, 5.689], [0.093, 9.97, 10.182], [0.376, 8.959, 7.739], [8.032, 5.595, 7.989], [9.531, 3.603, 8.55], [0.558, 3.048, 8.572], [3.46, 4.846, 8.57], [6.916, 9.828, 6.287], [6.984, 3.014, 10.22], [8.704, 1.195, 10.524], [0.179, 8.973, 6.141], [4.008, 6.889, 5.304], [3.392, 2.081, 8.592], [5.607, 4.732, 5.674], [0.872, 3.894, 11.376], [7.649, 8.38, 6.48], [3.836, 6.4, 8.448], [9.908, 4.815, 6.169], [5.872, 1.86, 6.025], [9.394, 10.338, 11.181], [5.21, 6.528, 7.597], [1.461, 7.809, 9.924], [0.741, 3.814, 13.734], [7.77, 8.082, 8.09], [5.636, 6.861, 10.772], [9.63, 6.807, 9.673], [9.162, 8.438, 5.842], [3.307, 0.58, 7.97], [8.197, 6.833, 8.992], [4.068, 9.519, 14.029], [1.872, 3.394, 12.578], [0.934, 4.253, 6.063], [6.238, 3.17, 12.63], [4.21, 3.451, 8.856], [7.291, 1.454, 9.757], [6.229, 0.338, 10.375], [1.095, 9.196, 9.176], [6.623, 9.649, 11.437], [0.987, 2.714, 5.442], [4.501, 3.394, 10.456], [1.383, 4.032, 7.593], [1.86, 5.415, 5.43], [4.829, 0.07, 7.718], [0.971, 2.893, 10.118], [10.071, 3.837, 12.487], [2.594, 0.757, 6.515], [7.766, 3.491, 6.51], [0.226, 2.848, 14.904], [0.278, 0.039, 5.634], [2.464, 6.873, 5.901], [5.706, 8.304, 11.554], [0.528, 1.597, 7.823], [0.373, 6.888, 10.742], [1.073, 1.298, 6.294], [4.225, 4.284, 14.04], [4.558, 5.088, 16.898], [8.897, 5.085, 18.56], [2.256, 8.428, 22.301], [0.785, 8.431, 20.907], [1.254, 5.227, 14.298], [8.756, 8.439, 20.7], [2.258, 1.426, 22.3], [8.628, 8.374, 18.471], [2.073, 9.953, 18.59], [7.531, 6.667, 18.898], [1.11, 10.179, 22.721], [9.753, 1.304, 16.953], [2.257, 4.924, 22.298], [10.173, 3.177, 21.185], [1.944, 3.16, 18.86], [7.51, 4.929, 22.285], [3.555, 6.676, 22.671], [4.92, 6.678, 21.195], [3.136, 1.405, 18.537], [3.553, 10.177, 22.676], [9.686, 3.117, 18.977], [1.79, 1.392, 17.025], [6.584, -0.09, 12.887], [8.756, 1.428, 20.703], [7.479, 10.069, 18.748], [0.788, 4.926, 20.902], [4.917, 10.178, 21.198], [3.091, 4.816, 18.535], [9.669, 8.794, 16.795], [4.637, 10.174, 19.08], [4.765, 6.786, 19.052], [3.502, 8.432, 20.715], [6.298, 3.096, 15.2], [9.959, 6.754, 19.065], [4.584, 3.266, 18.955], [4.517, 1.425, 17.084], [6.032, 8.429, 20.902], [4.921, 3.177, 21.194], [0.528, 3.095, 17.077], [2.302, 6.677, 18.354], [6.034, 1.426, 20.908], [4.174, 8.894, 16.891], [10.175, 6.678, 21.184], [3.249, 8.344, 18.693], [8.807, 6.681, 22.653], [6.364, 10.176, 22.72], [7.509, 8.429, 22.286], [8.76, 4.93, 20.7], [6.068, 6.483, 17.618], [1.11, 3.178, 22.722], [8.805, 10.181, 22.663], [3.506, 1.425, 20.714], [1.607, 9.333, 15.608], [0.585, 10.217, 17.211], [6.779, 8.269, 17.118], [7.511, 1.427, 22.291], [10.172, 10.181, 21.188], [3.554, 3.174, 22.67], [5.935, -0.236, 17.446], [8.661, 1.271, 18.641], [6.034, 4.929, 20.9], [6.365, 3.182, 22.716], [1.112, 6.675, 22.716], [6.381, 0.082, 15.508], [8.804, 3.18, 22.656], [3.023, 5.269, 15.206], [3.506, 4.924, 20.714], [5.717, 3.165, 17.154], [0.788, 1.429, 20.906], [6.366, 6.68, 22.714], [9.981, 10.16, 19.038], [9.905, 4.729, 16.942], [5.365, 0.162, 14.125], [8.572, 2.005, 13.662], [7.077, 4.635, 17.606], [3.298, 7.146, 15.008], [3.248, 8.815, 15.379], [10.207, 8.529, 14.102], [4.522, 1.661, 13.865], [2.184, 4.285, 16.708], [6.968, 1.77, 17.766]]}, "run_times": ["melt and quench of 2 cells with the learned potential PET-MAD, 64 runs (154 atoms): 1,842 to 5,367 s each on 4 vCPUs (AMD EPYC, Intel Xeon).", "r²SCAN relaxation, 128 runs (154 atoms): 109 to 813 s each on 16 vCPUs (AMD EPYC, Intel Xeon).", "HSE06 single point, 4 runs (154 atoms): 447 to 645 s each on 16 vCPUs (AMD EPYC)."]}